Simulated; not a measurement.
{"formula": "PdGaTeO6", "space_group": "C2/c", "property": "magnetic ordering temperature, exchange couplings and magnons", "method": {"name": "r²SCAN fit to collinear orders' energies, with a classical Monte Carlo", "program": "The DFT code and UppASD 6.0.2", "known_error": "On insulators in our tests, it came within a quarter of the measured ordering temperature for 8 of 17, and was mostly too high."}, "notes": ["These values belong to the calculated collinear order, which may well not be the real one, and another order would have others.", "The couplings are from the energies of collinear orders, with the relaxed crystal held. 18 runs were made, in cells of up to 72 atoms. The k-meshes have 24 to 48 points.", "The Curie–Weiss temperature is much rougher than an ordering temperature, and can have the wrong sign where couplings compete.", "With the same couplings, quantum spins S would have mean-field and Curie–Weiss temperatures (S + 1)/S times as large as these classical ones.", "The values leave out spin–orbit coupling.", "The remaining notes are on the crystal's structure and ground state.", "r²SCAN can choose the wrong magnetic order, or give one to a crystal that really has none."], "caution": "Some of these results are doubtful; see the notes after them.", "values": {"curie_temperature_K": null}, "structure": {"cell": {"a": 5.066, "b": 8.827, "c": 8.839, "beta": 91.9}, "sites": [["Pd", "4a", 0, 0, 0], ["Ga", "4e", 0, 0.3452, 0.25], ["Te", "4e", 0, 0.6792, 0.25], ["O", "8f", 0.1503, 0.4872, 0.8695], ["O", "8f", 0.1743, 0.1639, 0.8715], ["O", "8f", 0.189, 0.1888, 0.3639]], "relaxed_in": "r²SCAN", "starting_structure": "a calculated one from the Alexandria database"}, "ground_state": {"method": "r²SCAN", "program": "dft", "energy_above_hull_meV_per_atom": 85, "magnetic_order": "ferromagnetic", "kind_of_order_is_decided_in_this_method": false}, "notes_on_the_results": {"notes": ["The fit is too poor for any of the figures below to be given as a value. Such a misfit comes from couplings of more than two spins, from orbitals that are filled differently in different orders, or from longer couplings than could be fitted.", "They are fitted to E = −Σ J e·e over pairs of unit vectors, so a positive J favours parallel spins. There are 7 couplings, out to 6.8 Å, which take in those of longer bonds. Of the couplings, 5 are too small to tell from none, and taken as none. The fit misses the energies by 0.35 meV per spin, where those energies span 4.3 meV per spin. The spins are Pd 1.0 μB, by the orders' net moments.", "The chief couplings in meV, each with the first atom's number of such neighbours: Pd–Pd +0.26 (2 at 4.42 Å), +0.79 (4 at 6.80 Å).", "All of one atom's couplings add up to: Pd +3.68 meV.", "In the model this order is stable against every small turn, so no spiral, canting or other order lies lower.", "In a classical Monte Carlo (UppASD) it orders at 9.7 K, against 14 K in mean field. The Curie–Weiss temperature is +14 K for these classical spins.", "Magnons, by UppASD's linear spin-wave theory without anisotropy: their band is 15 meV wide, and the stiffness D of ħω = Dq² is 23 meV Å², the geometric mean of three principal values that run from 2.2 to 92. That is an exchange stiffness A of 0.09 pJ/m.", "The remaining notes are on the crystal's structure and ground state.", "The crystal's relaxation began in space group P-31c with 18 atoms in the primitive cell, and didn't keep that symmetry.", "The magnetic order is undecided, since the lowest states are too close to rank with confidence.", "The gap depends on the order: in r²SCAN and on the same k-points, another state, with opposed spins and no net moment, has a gap that is 0.27 eV wider.", "Without a U, the gap in r²SCAN of a compound with moments on an open d shell can be several times too narrow."]}, "run_times": {"this_property": ["r²SCAN single point, 18 runs (spin-polarised): from 27 s (36 atoms, 48 k-points) to 2.4 min (72 atoms, 30 k-points) on 16 vCPUs (Intel Xeon), summing to 20 min.", "UppASD, classical Heisenberg Monte Carlo temperature scan with the model's ground state and spin waves (4 spins and 12 couplings per cell, supercells of some thousands of spins): 18 s on 16 vCPUs (AMD EPYC).", "Together these used 5.3 vCPU-hours."]}}